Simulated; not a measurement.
{"formula": "CaLaAgTe3", "space_group": "P2_1/m", "property": "infrared spectrum", "method": {"name": "r²SCAN+rVV10, from the harmonic vibrations at Γ and the Born charges, with the response to a field in r²SCAN", "program": "dft", "known_error": "In our tests of r²SCAN on 200 measured infrared and Raman lines of 41 crystals, half of the frequencies were within 1.6% and nine in ten within 7%, soft ones worst, but no intensity was compared with a measurement."}, "notes": ["By symmetry, the optical modes are 12Ag + 6Bg, seen in Raman spectra alone; and 5Au + 10Bu, seen in infrared spectra alone.", "Only a few kinds of bond are examined in naming a mode's motion, so it may also stretch others.", "The lines are at their harmonic, transverse frequencies. Stability away from Γ wasn't calculated. Intensities are areas, averaged over directions and for a mole of the formula as it's written. A relative one has the largest as 100, and is null where symmetry forbids the line. Brackets give the direction of the field that is absorbed. Only the main shares of the kinetic energy are given.", "The values leave out spin–orbit coupling.", "The remaining notes are on the crystal's structure and ground state.", "r²SCAN+rVV10 puts Cu's and Ag's filled d levels too high, so such a compound's gap is typically 0.6 to 1.1 eV too narrow, and can close.", "With spin–orbit coupling a gap in r²SCAN+rVV10 is usually too narrow, so it needn't be nearer the real one than the gap without."], "structure": {"cell": {"a": 8.944, "b": 4.37, "c": 9.805, "beta": 102.97}, "sites": [["Ag", "2e", 0.0803, 0.25, 0.0794], ["Ca", "2e", 0.6685, 0.25, 0.6651], ["La", "2e", 0.1865, 0.25, 0.7419], ["Te", "2e", 0.0867, 0.25, 0.3697], ["Te", "2e", 0.5815, 0.25, 0.3374], ["Te", "2e", 0.7459, 0.25, 0.9963]], "relaxed_in": "r²SCAN+rVV10", "starting_structure": "a calculated one from the Alexandria database"}, "values": {"infrared_active_lines": 15, "strongest_line_cm-1": 164, "its_intensity_km_per_mol": 276, "total_intensity_km_per_mol": 1297, "highest_polar_longitudinal_frequency_cm-1": 214, "lines": [{"frequency_cm-1": 37, "symmetry": "Bu (⊥ b)", "relative_intensity": 0, "raman_active": false, "kinetic_energy": "Te 47%, Ag 39%"}, {"frequency_cm-1": 44, "symmetry": "Ag", "relative_intensity": null, "raman_active": true, "kinetic_energy": "Te 54%, La 35%"}, {"frequency_cm-1": 46, "symmetry": "Bg", "relative_intensity": null, "raman_active": true, "kinetic_energy": "Te 54%, La 38%"}, {"frequency_cm-1": 46, "symmetry": "Au (∥ b)", "relative_intensity": 0, "raman_active": false, "kinetic_energy": "Ag 51%, Te 40%"}, {"frequency_cm-1": 50, "symmetry": "Ag", "relative_intensity": null, "raman_active": true, "kinetic_energy": "Te 50%, La 31%"}, {"frequency_cm-1": 66, "symmetry": "Bu (⊥ b)", "relative_intensity": 1, "raman_active": false, "kinetic_energy": "Te 51%, Ag 40%"}, {"frequency_cm-1": 72, "symmetry": "Bg", "relative_intensity": null, "raman_active": true, "kinetic_energy": "Te 75%, Ag 20%"}, {"frequency_cm-1": 72, "symmetry": "Ag", "relative_intensity": null, "raman_active": true, "kinetic_energy": "Te 55%, Ag 27%, La 18%"}, {"frequency_cm-1": 76, "symmetry": "Ag", "relative_intensity": null, "raman_active": true, "kinetic_energy": "Te 70%, Ag 23%"}, {"frequency_cm-1": 80, "symmetry": "Bu (⊥ b)", "relative_intensity": 10, "raman_active": false, "kinetic_energy": "Te 50%, La 39%"}, {"frequency_cm-1": 88, "symmetry": "Au (∥ b)", "relative_intensity": 5, "raman_active": false, "kinetic_energy": "Te 63%, Ag 31%", "motion": "stretches Ag–Te"}, {"frequency_cm-1": 90, "symmetry": "Ag", "relative_intensity": null, "raman_active": true, "kinetic_energy": "Ag 82%", "motion": "stretches Ag–Te"}, {"frequency_cm-1": 96, "symmetry": "Bg", "relative_intensity": null, "raman_active": true, "kinetic_energy": "Te 94%"}, {"frequency_cm-1": 96, "symmetry": "Au (∥ b)", "relative_intensity": 3, "raman_active": false, "kinetic_energy": "Te 95%"}, {"frequency_cm-1": 103, "symmetry": "Au (∥ b)", "relative_intensity": 73, "raman_active": false, "kinetic_energy": "La 65%, Te 26%"}, {"frequency_cm-1": 104, "symmetry": "Bu (⊥ b)", "relative_intensity": 25, "raman_active": false, "kinetic_energy": "Te 68%, Ag 24%", "motion": "stretches Ag–Te"}, {"frequency_cm-1": 106, "symmetry": "Bg", "relative_intensity": null, "raman_active": true, "kinetic_energy": "La 51%, Te 25%, Ag 15%"}, {"frequency_cm-1": 115, "symmetry": "Ag", "relative_intensity": null, "raman_active": true, "kinetic_energy": "Te 90%", "motion": "stretches Ag–Te"}, {"frequency_cm-1": 116, "symmetry": "Bu (⊥ b)", "relative_intensity": 24, "raman_active": false, "kinetic_energy": "Te 68%, Ag 20%", "motion": "stretches Ag–Te"}, {"frequency_cm-1": 118, "symmetry": "Ag", "relative_intensity": null, "raman_active": true, "kinetic_energy": "Te 57%, La 28%"}, {"frequency_cm-1": 123, "symmetry": "Ag", "relative_intensity": null, "raman_active": true, "kinetic_energy": "Te 81%, La 15%"}, {"frequency_cm-1": 124, "symmetry": "Bg", "relative_intensity": null, "raman_active": true, "kinetic_energy": "Ag 60%, Te 33%", "motion": "stretches Ag–Te"}, {"frequency_cm-1": 127, "symmetry": "Bu (⊥ b)", "relative_intensity": 25, "raman_active": false, "kinetic_energy": "Te 82%"}, {"frequency_cm-1": 129, "symmetry": "Bu (⊥ b)", "relative_intensity": 46, "raman_active": false, "kinetic_energy": "Te 52%, La 40%"}, {"frequency_cm-1": 134, "symmetry": "Ag", "relative_intensity": null, "raman_active": true, "kinetic_energy": "Te 51%, La 26%, Ag 23%", "motion": "stretches Ag–Te"}, {"frequency_cm-1": 136, "symmetry": "Bu (⊥ b)", "relative_intensity": 26, "raman_active": false, "kinetic_energy": "Te 47%, La 31%, Ag 21%", "motion": "stretches Ag–Te"}, {"frequency_cm-1": 140, "symmetry": "Ag", "relative_intensity": null, "raman_active": true, "kinetic_energy": "Te 61%, La 34%"}, {"frequency_cm-1": 164, "symmetry": "Au (∥ b)", "relative_intensity": 100, "raman_active": false, "kinetic_energy": "Ca 80%, Te 19%"}, {"frequency_cm-1": 165, "symmetry": "Bg", "relative_intensity": null, "raman_active": true, "kinetic_energy": "Ca 79%, Te 19%"}, {"frequency_cm-1": 173, "symmetry": "Bu (⊥ b)", "relative_intensity": 69, "raman_active": false, "kinetic_energy": "Ca 85%"}, {"frequency_cm-1": 178, "symmetry": "Ag", "relative_intensity": null, "raman_active": true, "kinetic_energy": "Ca 86%"}, {"frequency_cm-1": 193, "symmetry": "Ag", "relative_intensity": null, "raman_active": true, "kinetic_energy": "Ca 91%"}, {"frequency_cm-1": 195, "symmetry": "Bu (⊥ b)", "relative_intensity": 62, "raman_active": false, "kinetic_energy": "Ca 89%"}]}, "ground_state": {"method": "r²SCAN+rVV10", "program": "dft", "energy_above_hull_meV_per_atom": 21, "magnetic_order": "none"}, "notes_on_the_results": {"notes": ["The Born charges, as means over directions and each element's atoms, are 0.78 for Ag, 2.51 for Ca, 4.13 for La and −2.47 for Te. A line's dipole needn't follow from the mean Born charges, since their principal values run from 3.12 to 5.09 for La and from −3.28 to −1.42 for Te."]}, "run_times": {"this_property": ["r²SCAN+rVV10 finite-difference Γ-point phonons with their ground state (12 atoms, 72 k-points): 3.1 min on 16 vCPUs (AMD EPYC).", "r²SCAN DFPT permittivity and Born charges with their ground state (12 atoms, 72 k-points, further k-points of its own for the field's response): 1.7 min on 16 vCPUs (AMD EPYC).", "Together these used 76 vCPU-minutes."]}}